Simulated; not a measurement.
{"formula": "Zr4InGaC2", "space_group": "P-6m2", "property": "relaxed structure and formation energy", "method": {"name": "r²SCAN", "program": "dft", "known_error": "On alloys and other crystals with few anions or none in our tests, it missed measured formation enthalpies by 0.05 eV per atom and volumes by 1.5% on average. Its competing phases and elements may have used any of our builds. Put on one zero, their energies agreed within 0.13 meV per atom in nine of ten, but about one magnetic run in fifty ended in another state."}, "notes": ["A learned potential took the relaxation's first steps, and DFT finished it. No distortion of lower symmetry was looked for, except any that an order of spins or orbitals brings, so the crystal may be unstable against one.", "The hull is built from a list of measured and predicted phases of these elements, in the same method. Most of those were relaxed by a learned potential and then loosely by DFT, which in a few left the potential's cell as it was.", "In our tests the cohesive energies of 22 transition metals missed by 0.4 eV per atom on average, and a compound carries its elements' errors in proportion.", "The states at the Fermi level are averaged over about 0.1 eV.", "A label such as Zr1 counts that element's sites, in the structure's order.", "Our list of phases has no other structure of this formula, so none was compared."], "values": {"formation_energy_eV_per_atom": -0.83, "energy_above_hull_meV_per_atom": 38, "cohesive_energy_eV_per_atom": 6.23, "band_gap_eV": 0.0, "states_at_fermi_level_per_eV_per_atom": 0.28, "unenhanced_sommerfeld_coefficient_mJ_per_K2_per_mol_of_atoms": 0.66, "density_g_per_cm3": 6.72, "volume_Å3_per_atom": 17.7, "magnetic_order": "none", "dimensions_of_bonding": 3, "is_polar": false, "nearest_neighbours_Å": {"Zr–C": 2.3, "Zr–Ga": 2.98, "Zr–In": 3.17}, "neighbours": {"Zr1": "3 C at 2.31 Å, 3 Ga at 2.98 Å and 9 Zr (3 at 3.16 and 6 at 3.35 Å)", "Zr2": "3 C at 2.30 Å, 9 Zr (3 at 3.16 and 6 at 3.35 Å) and 3 In at 3.17 Å", "In": "6 Zr at 3.17 Å and 6 In at 3.35 Å [anticuboctahedron]", "Ga": "6 Zr at 2.98 Å", "C": "6 Zr (3 at 2.30 and 3 at 2.31 Å) [CZr₆ octahedron, angles 87 to 94°]"}, "shortest_distances_of_other_pairs_Å": {"Ga–Ga": 3.35}, "lowest_mixture_of_other_formulas": [{"formula": "Zr3InC2", "space_group": "P6_3/mmc", "share_of_atoms": 0.75, "formation_energy_eV_per_atom": -0.916, "structure_is_from": "Alexandria"}, {"formula": "ZrGa", "space_group": "I4_1/amd", "share_of_atoms": 0.25, "formation_energy_eV_per_atom": -0.724, "structure_is_from": "the Materials Project"}], "energy_above_that_mixture_meV_per_atom": 38}, "structure": {"cell": {"a": 3.348, "c": 14.592}, "sites": [["Zr", "2g", 0, 0, 0.3442], ["Zr", "2h", "1/3", "2/3", 0.1726], ["In", "1a", 0, 0, 0], ["Ga", "1d", "1/3", "2/3", 0.5], ["C", "2i", "2/3", "1/3", 0.2576]], "relaxed_in": "r²SCAN", "before_relaxation": {"source": "a calculated one from the Open Quantum Materials Database", "space_group": "P-6m2", "cell": {"a": 3.357, "c": 14.663}, "sites": [["Zr", "2g", 0, 0, 0.3438], ["Zr", "2h", "1/3", "2/3", 0.1727], ["In", "1a", 0, 0, 0], ["Ga", "1d", "1/3", "2/3", 0.5], ["C", "2i", "2/3", "1/3", 0.2575]]}}, "notes_on_the_results": {"notes": ["Through its 3 C, each Zr shares edges with 3 Zr, and corners with 9 Zr (Zr–C–Zr 93 to 180°). That count leaves out In and Ga.", "The formation energy is relative to ω-Zr (lower in r²SCAN than its usual form), tetragonal In, α-Ga and graphite.", "No lower state came from starting with parallel spins."]}, "run_times": {"relaxation_and_ground_state": ["The learned potential PET-MAD, first guess at the structure, which DFT may not use (8 atoms): 13 s on 4 vCPUs (Intel Xeon).", "r²SCAN single point, 5 runs (8 atoms): from 8 s (363 k-points, light settings) to 18 s (900 k-points) on 4 vCPUs (AMD EPYC), summing to 69 s.", "r²SCAN relaxation (8 atoms, 363 k-points, 5 steps): 16 s on 4 vCPUs (AMD EPYC).", "r²SCAN single point with band energies (8 atoms, 432 k-points, bands at 150 k-points): 22 s on 4 vCPUs (AMD EPYC).", "Together these used 8.0 vCPU-minutes."]}}